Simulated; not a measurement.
{"formula": "KPdUSe3", "space_group": "Cmcm", "property": "orbital make-up of the electronic states", "method": {"name": "r²SCAN+rVV10, with Löwdin's projections of the states", "program": "our DFT code", "known_error": "In our tests on 61 crystals, our DFT code and VASP agreed within 0.05 eV on a centre and 1 point on a share nine times in ten, but another choice of orbitals often changes a share by 10 to 60% of itself, and typically moves a centre by 0.1 eV, or by 0.3 for an early metal's d and 0.7 for a metal's p."}, "notes": ["Our DFT code projects the states on free atoms' orbitals, made orthogonal by Löwdin's method, and our own script averages over energy, so counts and shares are approximate.", "A shell's centre is the mean energy of the middle 80% of its filled states, over all its element's atoms, and its marks are the means around their 10% and 90% points. Its count includes its share of the bonds, so a formally empty shell has one too.", "Energies are from the valence-band top, and states are counted down to −12 eV, or −17 for K 3p, U 6d and Se 4p. A shell may have gaps between its marks, so its centre is a mean and needn't be a level. Weight in a distant band can pull a mark far out, and the centre too.", "In reality the 5f states of U are much changed by spin–orbit coupling and by correlation, which are left out, so their figures are only a rough guide.", "The shares of the highest filled and the lowest empty state are means over any states that are degenerate with them. Those within 0.3 eV can differ, since a flatter band nearby can outweigh that state.", "The rest of the states lies in shells that aren't named, such as most elements' outer s, or in no orbital, as between the atoms. Most metals' empty p shells aren't projected on, so their neighbours' counts and shares take in part of that weight.", "The d shell of U is wide enough to take in part of the neighbours' states, so its weight in the filled states can be too high.", "These states are calculated without spin–orbit coupling, which would split Se 4p.", "The remaining notes are on the crystal's structure and ground state.", "A partly filled 5f shell has several states in r²SCAN, and a calculation can end in one that is up to 0.1 eV per atom above the lowest, with another gap and another ranking of the magnetic orders.", "The ground state's moments on uranium are the spins alone, without the orbital moments that spin–orbit coupling brings. The real moments on uranium, and their order, may be quite different, or they may vanish.", "r²SCAN puts the filled 5f levels of uranium too high and the empty ones too low, so the real gap may be much wider than r²SCAN's.", "r²SCAN+rVV10 can choose the wrong magnetic order, or give one to a crystal that really has none."], "caution": "The crystal's structure or ground state is in some doubt; see the notes after the results.", "values": {"filled_shells": {"K 3p": {"electrons_per_atom": 6.0, "centre_eV": -14.03, "lower_mark_eV": -14.2, "upper_mark_eV": -13.7}, "Pd 4d": {"electrons_per_atom": 9.2, "centre_eV": -2.33, "lower_mark_eV": -4.2, "upper_mark_eV": -0.5}, "U 6d": {"electrons_per_atom": 2.7, "centre_eV": null, "lower_mark_eV": null, "upper_mark_eV": -1.1}, "U 5f": {"electrons_per_atom": 2.9, "centre_eV": -1.0, "lower_mark_eV": -2.8, "upper_mark_eV": -0.3}, "Se 4p": {"electrons_per_atom": 4.4, "centre_eV": -3.0, "lower_mark_eV": -4.5, "upper_mark_eV": -0.9}}, "shares_within_0.3_eV_of_the_valence_band_top_percent": {"Pd 4d": 38, "Se 4p": 33, "U 5f": 21, "U 6d": 5, "the rest": 3}, "shares_within_0.3_eV_of_the_conduction_band_bottom_percent": {"U 5f": 70, "Se 4p": 16, "Pd 4d": 7, "U 6d": 4, "the rest": 3}, "shares_of_the_highest_filled_state_percent": {"Pd 4d": 36, "Se 4p": 34, "U 5f": 23, "U 6d": 4, "the rest": 2}, "shares_of_the_lowest_empty_state_percent": {"U 5f": 66, "Se 4p": 13, "Pd 4d": 10, "U 6d": 8, "the rest": 3}}, "structure": {"cell": {"a": 4.1, "b": 14.202, "c": 10.522}, "sites": [["K", "4c", 0, 0.2521, 0.25], ["Pd", "4c", 0, 0.5383, 0.25], ["U", "4a", 0, 0, 0], ["Se", "4c", 0, 0.9325, 0.25], ["Se", "8f", 0, 0.3679, 0.5472]], "relaxed_in": "r²SCAN+rVV10", "starting_structure": "a calculated one from the Open Quantum Materials Database"}, "ground_state": {"method": "r²SCAN+rVV10", "program": "our DFT code", "energy_above_hull_meV_per_atom": 0, "magnetic_order": "antiferromagnetic"}, "notes_on_the_results": {"notes": ["Part of U 6d lies far down, among the s bands, which pull its lower mark down to −12.9 eV, and can pull its centre too, which comes out at −4.21 eV, so neither is given as a value.", "The highest energy at which K 3p holds most of the states is −13.91 eV, and the next band begins 0.10 eV above that.", "The remaining notes are on the crystal's structure and ground state.", "The ground state's band edges weren't searched for again with spin–orbit coupling, so its gap with that may be too wide."]}, "run_times": {"this_property": ["Our DFT code, r²SCAN+rVV10 single point with density of states (24 atoms, 48 k-points, 336-point k-mesh for the density of states, spin-polarised): 9.6 min on 16 vCPUs (AMD EPYC)."]}}